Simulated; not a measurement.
{"formula": "Co5(P2O7)4", "space_group": "P-1", "property": "refractive index and optical absorption", "method": {"name": "r²SCAN+U by independent particles, moved to HSE06's gap, without excitons, local fields, phonons or spin–orbit coupling", "program": "dft", "known_error": "Our tests don't cover a spectrum that fails its checks."}, "notes": ["HSE06 can hold up moments and open a false gap in a compound that is really a metal, as many with one d electron or a mixed valence are.", "The remaining notes are on the crystal's structure and ground state.", "In our tests on oxides, the gap in r²SCAN with a U missed measured ones by 0.5 eV on average, and was about as often too wide as too narrow.", "r²SCAN+U can choose the wrong magnetic order, or give one to a crystal that really has none."], "caution": "Some of these results are doubtful; see the notes after them.", "structure": {"cell": {"a": 6.512, "b": 8.095, "c": 10.098, "alpha": 71.89, "beta": 88.9, "gamma": 85.96}, "sites": [["Co", "1a", 0, 0, 0], ["Co", "2i", 0.1595, 0.3717, 0.9421], ["Co", "2i", 0.2223, 0.3854, 0.3828], ["P", "2i", 0.0253, 0.2465, 0.6834], ["P", "2i", 0.2211, 0.0559, 0.2541], ["P", "2i", 0.3051, 0.6795, 0.6998], ["P", "2i", 0.3357, 0.704, 0.9879], ["O", "2i", 0.0396, 0.9326, 0.3282], ["O", "2i", 0.0933, 0.2047, 0.8361], ["O", "2i", 0.1323, 0.5615, 0.7522], ["O", "2i", 0.131, 0.147, 0.1048], ["O", "2i", 0.1616, 0.6209, 0.3473], ["O", "2i", 0.169, 0.5704, 0.0315], ["O", "2i", 0.1956, 0.304, 0.5798], ["O", "2i", 0.2061, 0.1952, 0.3295], ["O", "2i", 0.2545, 0.879, 0.999], ["O", "2i", 0.2447, 0.8446, 0.5808], ["O", "2i", 0.3857, 0.7324, 0.8269], ["O", "2i", 0.4189, 0.9556, 0.2625], ["O", "2i", 0.4628, 0.3573, 0.9368], ["O", "2i", 0.4843, 0.5997, 0.6369]], "relaxed_in": "r²SCAN+U (U = 2.3 eV on Co)", "starting_structure": "a calculated one from the Materials Project"}, "values": {"refractive_index_at_589_nm": null, "onset_of_direct_absorption_at_1_per_μm_eV": null}, "ground_state": {"method": "r²SCAN+U", "program": "dft", "energy_above_hull_meV_per_atom": 132, "magnetic_order": "antiferromagnetic", "kind_of_order_is_decided_in_this_method": false}, "notes_on_the_results": {"notes": ["The unshifted direct gap is under 0.15 eV. The dipoles grow as one over that gap, and a shift doesn't shrink them, so the absorption near the edge can be far too high. So none of the figures in these notes is given as a value.", "Optical spectrum by independent particles, in the DFT code with r²SCAN+U, without excitons, local fields, phonons or spin–orbit coupling. Every transition is moved up by 0.17 eV, which makes the least direct gap 0.26 eV, as in HSE06. That is also its band gap.", "The transition across r²SCAN+U's least direct gap is weak: its Kane energy 2|p|²/m is 0.03 eV, as a mean over polarisations. No transition at that point up to 3.0 eV higher has a mean Kane energy of 1 eV. But absorption is strong just above that gap, from transitions at other k-points, so this one doesn't describe the edge, which is given no Kane energy.", "Averaged over polarisations, absorption reaches 1 per μm (10⁴ cm⁻¹) at 0.26 eV, which is at the band gap of 0.26 eV, and 10 per μm at 0.29 eV. At 589 nm (2.10 eV) it is 16 per μm.", "Some polarisation reaches 1 per μm at 0.26 eV, and at 0.79 eV all of them do, a spread of 0.53 eV. The first polarisation lies at 43° from b and the last at 39° from a, 57° apart. In between, the strongest absorption falls back to 0.54 per μm, at 0.55 eV.", "Up to 7 eV, the mean ε₂, smoothed by 0.1 eV, has 5 peaks, of which the lowest in energy and the most prominent are 11 at 0.3 eV, 3.9 at 0.8 eV, 2.4 at 1.5 eV and 2.4 at 2.1 eV.", "With the ions held, the mean permittivity is 11.68 in the static limit, for a long-wave index of 3.42 and a birefringence of 2.675. At 589 nm the mean refractive index is 1.94 (1.52 at 34° from c, 1.82 at 56° from a and 2.42 at 41° from b), with a birefringence of 0.900. That photon's energy lies above the direct gap, so the index there is the real part of a complex one, and can change fast with the wavelength. The mean index rises by 0.1359 from 656 to 486 nm, for an Abbe number of 6.9, which doesn't count, since the crystal absorbs at or near those wavelengths.", "Sunlight (AM1.5G) offers 69.0 mA/cm² above the band gap of 0.26 eV, of which a film 500 nm thick on a mirror, with no reflection at its front, absorbs 63.5. With only the radiative loss of a perfect absorber with that gap, the film's efficiency would be 2.9%.", "The shift exceeds the gap that it corrects, so the strength of the absorption near the edge is uncertain. In a magnet one shift for all transitions is crude, and those within an ion's own shell, which colour many such crystals, are missing.", "The remaining notes are on the crystal's structure and ground state.", "Started from a learned potential's guess instead, DFT relaxes the crystal into another form, with space group P-1 and 13.27 Å³ per atom, which is 3 meV per atom lower."]}, "run_times": {"this_property": ["HSE06 single point with band energies, 3 runs (82 atoms, 4 k-points, spin-polarised): from 5.1 min (bands at 8 k-points) to 8.0 min (bands at 7 k-points) on 32 vCPUs (Intel Xeon), summing to 20 min.", "PBEsol+U single point, 2 runs (82 atoms, 4 k-points, spin-polarised): 15 to 20 s each on 16 vCPUs.", "PBEsol+U search for the lowest filling of the orbitals (82 atoms, 4 k-points, spin-polarised, light settings): 5.6 min on 16 vCPUs (Intel Xeon).", "r²SCAN+U single point with independent-particle optics (82 atoms, 100 k-points, 567 bands, k·p interpolation between the k-points, spin-polarised): 18 min on 32 vCPUs (Intel Xeon).", "r²SCAN+U single point with independent-particle optics (82 atoms, 100 k-points, 1 k-point for the optics, 142 empty bands, spin-polarised): 39 min on 32 vCPUs (Intel Xeon).", "Together these used 43 vCPU-hours."]}}